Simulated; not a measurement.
{"formula": "EuThF6", "space_group": "Cmme", "property": "effective masses", "method": {"name": "r²SCAN without spin–orbit coupling or phonons, as the bare bands' conductivity masses, averaged over each edge's carriers at 300 K", "program": "The DFT code and BoltzTraP2 26.3.1"}, "notes": ["A carrier's mass is the harmonic mean over directions.", "The distance to the next band is the least at one k-point, among the states within 0.1 eV of the edge.", "A density-of-states mass is that of one band with both spins which would hold as many carriers.", "The moments are held in their order, which a real crystal may have lost at 300 K. Another order, even of nearly the same energy, can halve or double a heavy mass.", "Values are capped at 50 mₑ. A heavier mass is only rough, and the interpolation's noise can make it far too light.", "In reality an actinide's 5f bands are much changed by spin–orbit coupling and by correlation, which are left out, so the figures for any edge that is made of them are only a rough guide.", "r²SCAN puts europium's filled 4f states too high, so the holes here may be theirs where a real crystal's aren't.", "The remaining notes are on the crystal's structure and ground state.", "r²SCAN can make the volume of a compound of divalent Eu 5% too small.", "r²SCAN puts europium's filled 4f states too high, so the real gap may be much wider than r²SCAN's.", "With spin–orbit coupling a gap in r²SCAN is usually too narrow, so it needn't be nearer the real one than the gap without.", "r²SCAN can choose the wrong magnetic order, or give one to a crystal that really has none."], "caution": "Some of these results are doubtful; see the notes after them.", "structure": {"cell": {"a": 8.152, "b": 11.442, "c": 5.601}, "sites": [["Eu", "4g", 0, 0.25, 0.4689], ["Th", "4a", 0.25, 0, 0], ["F", "8m", 0, 0.0867, 0.1591], ["F", "16o", 0.1823, 0.1326, 0.7205]], "relaxed_in": "r²SCAN", "starting_structure": "a calculated one, made by putting other elements into a structure from the Materials Project or the Crystallography Open Database and relaxing it with the learned potential PET-OMat"}, "values": {"electron_mass_mₑ": 16, "electron_masses_by_direction_mₑ": {"along a": 5.8, "along b": "over 50", "along c": "over 50"}, "electron_density_of_states_mass_mₑ": 18, "effective_density_of_conduction_states_at_300_K_per_cm3": 1.9e+21, "conduction_bottom_at": "Γ", "distance_to_the_next_conduction_band_of_its_spin_eV": 0.02, "distance_to_the_conduction_bottom_of_the_other_spin_eV": 0.0, "hole_mass_mₑ": "over 50", "hole_masses_by_direction_mₑ": {"along a": "over 50", "along b": "over 50", "along c": "over 50"}, "hole_density_of_states_mass_mₑ": "over 50", "valence_top_at": "Γ", "distance_to_the_next_valence_band_of_its_spin_eV": 0.0, "distance_to_the_valence_top_of_the_other_spin_eV": "over 3"}, "ground_state": {"method": "r²SCAN", "program": "dft", "energy_above_hull_meV_per_atom": 13, "magnetic_order": "ferromagnetic", "kind_of_order_is_decided_in_this_method": false}, "notes_on_the_results": {"notes": ["Electrons, whose edge lies at Γ: 5.76 mₑ along a, 73 along b and 510 along c, with a harmonic mean of 15.9. Their density-of-states mass, that of one band with both spins which would hold as many carriers as all their valleys do, is 18.1 mₑ. At the edge's own wavevector, the next band of its spin lies 0.05 eV higher. Among the states within 0.1 eV of the edge, that vertical distance falls to about 0.02 eV. The other spin's edge lies at about the same level.", "Holes, whose edge lies at Γ: 280 mₑ along a, 4400 along b and 5500 along c, with a harmonic mean of 750. Their density-of-states mass, that of one band with both spins which would hold as many carriers as all their valleys do, is 58 mₑ. At the edge's own wavevector, the next band of its spin lies 0.02 eV lower. Among the states within 0.1 eV of the edge, that vertical distance falls to zero. The other spin's edge lies about 6.40 eV lower.", "The gap of these bands, 1.11 eV, is well under HSE06's, 3.41, so their edges may be other states than the real ones, or have other shapes.", "The remaining notes are on the crystal's structure and ground state.", "The magnetic order is undecided, since the lowest states are too close to rank with confidence."], "on_the_method": {"known_error": "We have no test on magnets or on bands as narrow as its electrons' and holes', whose masses depend strongly on the functional, and whose real carriers often hop as small polarons."}}, "run_times": {"this_property": ["r²SCAN single point with band energies, 6 runs (16 atoms, 160 k-points, spin-polarised): from 15 s (bands at 1 k-point) to 57 s (bands at 320 k-points) on 16 vCPUs, summing to 3.4 min.", "BoltzTraP2, band interpolation and Boltzmann transport (16 atoms, 34 bands, 300 irreducible k-points): 24 s on 4 vCPUs (AMD EPYC).", "Together these used 55 vCPU-minutes."]}}